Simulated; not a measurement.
{"formula": "BaSrAu2", "space_group": "P4/mmm", "property": "Mössbauer parameters", "of": {"nucleus": "197Au"}, "method": {"name": "r²SCAN", "program": "dft", "known_error": "Those of linear gold(I) were 11 to 38% too small, and those of square-planar gold(III) up to 1.9 mm/s off, most of all where the measured one is near zero."}, "notes": ["Spin–orbit coupling is left out, which can move the gradients at and beside Au. In our tests it moved some heavy elements' by next to nothing, and Bi's in Bi₂Se₃ by over half.", "The line was fitted to shifts from −1.47 to +2.45 mm/s, so one outside that range may be further off."], "structure": {"cell": {"a": 3.907, "c": 7.754}, "sites": [["Ba", "1a", 0, 0, 0], ["Sr", "1b", 0, 0, 0.5], ["Au", "2h", 0.5, 0.5, 0.2683]], "relaxed_in": "r²SCAN", "starting_structure": "a calculated one from the Alexandria database"}, "values": {"sites": {"Au": {"isomer_shift_mm_per_s": null, "quadrupole_splitting_mm_per_s": -0.04, "Vzz_1e21_V_per_m2": -0.34, "asymmetry": 0, "Vzz_axis": "along c (towards a neighbouring Au)"}}}, "ground_state": {"method": "r²SCAN", "program": "dft", "energy_above_hull_meV_per_atom": 44, "magnetic_order": "none"}, "notes_on_the_results": {"notes": ["The parameters are for atoms at rest. Velocities are for the γ ray of 77.3 keV. The splitting has the sign of eQVzz, for the ground level's tabulated quadrupole moment Q of +547 mb (Stone, IAEA, INDC(NDS)-0833, 2021).", "At Au the isomer shift comes out as +7.11 mm/s.", "At Au, a coarser mesh of k-points changes the quadrupole splitting by 0.01 mm/s.", "By Löwdin's projections in the DFT code, Au's d orbitals hold 9.72 electrons, and dxy + dx²−y² − (dxz + dyz)/2 − dz² is 0.00, with z along the axis of Vzz. These counts move charge from anions to cations, so they compare only between sites with like neighbours, and to about 0.03 electron. A positive imbalance makes Vzz more positive, but uneven p orbitals, which aren't counted, often outweigh it.", "The isomer shift is against a source in Pt, from the density at the nucleus by a straight line that is fitted to the measured shifts of 12 sites. It misses those by nearly a fifth of their range, so the shift isn't given as a value.", "The remaining notes are on the crystal's structure and ground state.", "Another structure of this formula, one from Alexandria in space group Amm2, lies 31 meV per atom below the crystal."]}, "run_times": {"this_property": ["r²SCAN single point with electric field gradients (4 atoms, 8,000 k-points): 70 s on 4 vCPUs (Intel Xeon).", "r²SCAN single point with electric field gradients on a coarser k-mesh as a check (4 atoms, 3,388 k-points): 32 s on 4 vCPUs (Intel Xeon).", "r²SCAN single point (4 atoms, 1,728 k-points): 17 s on 4 vCPUs (AMD EPYC).", "Together these used 7.9 vCPU-minutes."]}}